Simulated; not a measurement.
{"formula": "Sr2Pd3PtBi4", "space_group": "P-4m2", "property": "electric field gradients and quadrupole couplings", "method": {"name": "r²SCAN+rVV10", "program": "our DFT code", "known_error": "These runs use's own PAW data, which differ from the ground state's."}, "notes": ["Spin–orbit coupling is left out, which can move the gradients at and beside Pt and Bi. In our tests it moved some heavy elements' by next to nothing, and Bi's in Bi₂Se₃ by over half.", "We haven't compared a gradient at Pt with measurement, so the known error doesn't cover it."], "caution": "Some of these results are doubtful; see the notes after them.", "structure": {"cell": {"a": 4.84, "c": 10.754}, "sites": [["Sr", "2g", 0, 0.5, 0.2355], ["Pd", "1a", 0, 0, 0], ["Pd", "2g", 0, 0.5, 0.6277], ["Pt", "1b", 0.5, 0.5, 0], ["Bi", "1c", 0.5, 0.5, 0.5], ["Bi", "1d", 0, 0, 0.5], ["Bi", "2g", 0, 0.5, 0.8766]], "relaxed_in": "r²SCAN+rVV10", "starting_structure": "a calculated one from the Alexandria database"}, "values": {"sites": {"Sr": {"Vzz_1e21_V_per_m2": -0.26, "asymmetry": 0.73, "isotope": "87Sr", "quadrupole_coupling_size_MHz": 1.91, "highest_NQR_line_MHz": 0.304}, "Pd1": {"Vzz_1e21_V_per_m2": 0.57, "asymmetry": 0.0, "isotope": "105Pd", "quadrupole_coupling_size_MHz": 9.08, "highest_NQR_line_MHz": 2.73}, "Pd2": {"Vzz_1e21_V_per_m2": null}, "Pt": {"Vzz_1e21_V_per_m2": 1.85, "asymmetry": 0.0}, "Bi1": {"Vzz_1e21_V_per_m2": -35.5, "asymmetry": 0.0, "Vzz_axis": "along c", "isotope": "209Bi", "quadrupole_coupling_size_MHz": 362, "highest_NQR_line_MHz": 60.3}, "Bi2": {"Vzz_1e21_V_per_m2": -34.6, "asymmetry": 0.0, "Vzz_axis": "along c", "isotope": "209Bi", "quadrupole_coupling_size_MHz": 353, "highest_NQR_line_MHz": 58.8}, "Bi3": {"Vzz_1e21_V_per_m2": -7.95, "asymmetry": 0.17, "Vzz_axis": "at right angles to c", "isotope": "209Bi", "quadrupole_coupling_size_MHz": 81.1, "highest_NQR_line_MHz": 13.5}}}, "ground_state": {"method": "r²SCAN+rVV10", "program": "our DFT code", "energy_above_hull_meV_per_atom": 22, "magnetic_order": "none"}, "notes_on_the_results": {"notes": ["The gradients are for atoms at rest. Vzz is the tensor's principal value of largest size. A coupling is the size of eQVzz/h, for the isotope's tabulated quadrupole moment Q (Stone, IAEA, INDC(NDS)-0833, 2021, and for Bi arXiv:2503.19488). A site's number counts its element's sites in the structure's order.", "In 10²¹ V/m², Vzz comes out as −0.08 (asymmetry 0.07) at Pd2. That isn't given as a value, since it changes much with the k-points.", "By Löwdin's projections in our DFT code, Bi1's p orbital along the axis of Vzz holds 1.26 electrons, and the two across it 1.04 each on average; Bi2's p orbital along the axis of Vzz holds 1.25 electrons, and the two across it 1.04 each on average; Bi3's p orbital along the axis of Vzz holds 1.18 electrons, and the two across it 1.13 each on average. These counts move charge from anions to cations, so they compare only between sites with like neighbours, and to about 0.03 electron. In our tests such counts followed large changes of a gradient, but not always those of about 10%.", "The gradient at Pd1 and Pt is what is left of large parts that cancel. In our repeats of gradients over 0.3 × 10²¹ V/m² that passed our other checks, our DFT code's and VASP's sizes differed by over a quarter at 3 of 36 sites of Pd.", "At Sr, Pd1 and Pt, a coarser mesh of k-points may change the gradient by up to a quarter, or by 0.04 × 10²¹ V/m² where it is small."]}, "run_times": {"this_property": ["Our DFT code, r²SCAN+rVV10 single point with electric field gradients (10 atoms, 1,568 k-points): 4.2 min on 4 vCPUs (Intel Xeon).", "Our DFT code, r²SCAN+rVV10 single point with electric field gradients on a coarser k-mesh as a check (10 atoms, 726 k-points): 1.9 min on 4 vCPUs (Intel Xeon).", "Our DFT code, r²SCAN+rVV10 single point (10 atoms, 384 k-points): 59 s on 4 vCPUs (AMD EPYC).", "Together these used 28 vCPU-minutes."]}}